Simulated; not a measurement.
{"property": "migration barrier of a dopant or an impurity", "host": "InP", "host_structure": "zinc-blende", "guest": "V", "defect": "interstitial V", "charge": 3, "unpaired_electrons": 2, "choice_of_charge": "A rough first look in r²SCAN tried the charges +4, +3, +2, +1 and 0. This one was taken as the lowest of those over part of the gap. It needn't be the stable one at a given Fermi level.", "definition": "The highest point of the lowest path that was found on which the guest can travel without end in at least one direction, counted from the defect's lowest form (a form is a relaxed local minimum), at a fixed charge and spin. As for diffusion in equilibrium, the path needn't pass through that form, though a guest that starts there has to get out of it first. The guest may take a host atom's site while that atom stays beside it (within 3.3 Å for the lowest form, unless the path has a lower one, and about 4.7 Å on the way, or 0.3 Å more in the larger cell). It leaves out the energy to form the defect, and any trapping at others.", "method": "Plane-wave PAW DFT in our DFT code, on the host's r²SCAN lattice, with the supercell fixed and all atoms free. Forms were relaxed from many starts and joined by climbing-image elastic bands, in r²SCAN at 420 eV, in 64 sites with 2×2×2 k-points. The search then went on from its low forms and hops in 216 sites with one mean-value k-point. In all it took 42 relaxations and 12 bands in r²SCAN. r²SCAN's barrier is from single points on the deciding structures, at 520 eV with 2×2×2 k-points. HSE06's adds to each of those the change from r²SCAN to HSE06 in the 64-site cell, where both relaxed the forms and the bands. HSE06 had no search of its own. The number of unpaired electrons was held, and a path on which it changes could be lower. A charged cell has a uniform background, and no correction, which would nearly cancel in a barrier. There is no zero-point, thermal, spin–orbit or added dispersion term.", "known_errors": "Against measured barriers of interstitials, r²SCAN missed 13 in covalent semiconductors, mostly silicon, by 0.11 eV on average (at worst 0.75 too low); 5 of H, Li and He in TiO₂, SnO₂ and In₂O₃ by 0.42 eV on average (at worst 1.15 too low); and 10 loosely measured ones, most in nitrides, by 0.43 eV on average (at worst 1.15 too low). HSE06 did about as well. None was of a halogen or in HfO₂, ZrO₂ or Al₂O₃, and a measured barrier can include trapping or be along a harder direction. The search can miss a lower form or path. A second one, with other random starts and twice the effort, moved 3 of 97 barriers by over 0.1 eV. VASP, on the same structures, came within 0.02 eV of 18 r²SCAN barriers of closed-shell defects in hosts with a gap, on average, and 0.11 at worst.", "doubts": ["Some of these results are doubtful; see the notes after them."], "migration_barrier_eV": {"r2SCAN": 1.23, "HSE06": 1.27}, "r2SCAN_barrier_is_for_travel": "in all three dimensions", "directions": {"about": "These are r²SCAN's as relaxed, and those by extent count from form A. Directions and planes are in the conventional cell, and stand for their equivalents, which together may span more dimensions than one path does. All but the lowest had a lighter search, and so are upper bounds.", "r2SCAN_barriers_by_extent_of_travel_eV": {"in all three dimensions": 1.23}}, "path": {"about": "Structures and energies here are r²SCAN's as relaxed, before the final single points, and energies count from form A. A letter stands for all of a form's copies by symmetry, and a hop may be taken either way. Up to five of the lowest forms are listed, with those on the path. Other atoms than those named may lie well off their sites.", "forms": {"A": {"r2SCAN_energy_eV": 0.0, "is": "V between the sites. Nearest to the guest are 4 P at 2.44 to 2.45 Å."}, "B": {"r2SCAN_energy_eV": 0.62, "is": "V between the sites. Nearest to the guest are 6 P at 2.84 Å and 4 In at 2.84 to 2.85 Å."}, "C": {"r2SCAN_energy_eV": 1.23, "is": "V on a site of In, with a displaced In atom 3.0 Å from it. Nearest to the guest are 4 P at 2.38 to 2.47 Å."}}, "hops": [{"hop": 1, "between": ["A", "B"], "largest_moves": "V by 2.6 Å", "r2SCAN_energies_along_it_eV": [0.0, 0.47, 1.12, 1.23, 0.84, 0.62], "is_the_highest": true, "its_moments_or_occupations_change_on_the_way": true}], "a_sequence_of_hops_that_repeats": [1, 1], "at_the_highest_saddle": "Nearest to the guest are 3 P at 2.41 to 2.42 Å and 3 In at 2.81 Å."}, "r2SCAN_as_relaxed_by_sites_in_the_supercell_eV": {"64": 1.19, "216": 1.23, "64, for the larger cell's form and saddle": 1.19}, "structures": {"about": "The cells are the host's r²SCAN ones. The atoms are those within 4.5 Å of the guest, in Å from it, as r²SCAN relaxed them. The saddle needn't lie beside the lowest form.", "space_group": "F-43m (216)", "conventional_cell_ang": [[5.907, 0.0, 0.0], [0.0, 5.907, 0.0], [0.0, 0.0, 5.907]], "supercell_ang": [[0.0, -17.722, 0.0], [-17.722, 0.0, 0.0], [0.0, 0.0, -17.722]], "lowest_form": ["V 0.00 0.00 0.00", "P -1.41 -1.40 1.40", "P 1.40 1.41 1.40", "P 1.40 -1.40 -1.42", "P -1.42 1.42 -1.41", "In 3.14 0.00 0.00", "In 0.00 -3.14 0.00", "In 0.00 0.00 3.14", "In -0.01 0.01 -3.15", "In -0.01 3.15 -0.01", "In -3.15 0.01 -0.01"], "highest_saddle": ["V 0.00 0.00 0.00", "P 2.33 0.46 0.45", "P -0.46 -2.33 0.45", "P -0.46 0.46 -2.33", "In 1.11 -1.11 2.33", "In -2.33 -1.10 -1.11", "In 1.10 2.33 -1.11", "In -1.98 1.98 1.97", "P -0.50 0.50 3.45", "P -3.48 0.50 0.48", "P -0.50 3.48 0.48", "In 3.94 -1.02 -1.03", "In 1.02 -3.94 -1.03", "In 1.02 -1.02 -3.95", "P 2.49 -2.49 -2.50"]}, "notes_on_the_results": {"doubts": ["The program warned of excitonic_instability at the lowest form or on the highest hop, so an electronic state may not be the lowest."]}, "warnings_in_any_run_including_those_set_aside": {"cutoff_below_recommended": "The cutoff of 420 eV is below the recommended 500 eV.", "changed_orbitals": "An atom's p, d or f electrons moved to other orbitals or atoms between two SCF runs.", "neb_electronic_states": "The barrier may be based on energies from two different electronic states.", "neb_end_point": "The last end point is at least 0.813 eV higher than another geometry on the same side of the energy maximum, so the barrier from this end point is underestimated.", "gap_may_close": "At the last end point: The band gap may be spurious or overestimated because this calculation uses exact exchange with too few k-points.", "excitonic_instability": "At image 4: This calculation may have missed a lower-energy state that has a band gap or unpaired electrons."}, "run_times": ["a first look at one charge, with several r²SCAN relaxations side by side, in our DFT code (65 atoms): 1,447 s on 16 vCPUs (AMD EPYC).", "a stretch of the search, which is many r²SCAN relaxations and elastic bands, in our DFT code, 2 runs (65 atoms): 4,807 to 6,151 s each on 16 vCPUs (AMD EPYC).", "r²SCAN single point, in our DFT code, 4 runs (65 atoms): 40 to 285 s each on 16 vCPUs (AMD EPYC).", "a stretch of the search, which is many r²SCAN relaxations and elastic bands, in our DFT code (217 atoms): 6,278 s on 32 vCPUs (Intel Xeon).", "r²SCAN single point, at the higher cutoff and on the finer mesh, in our DFT code, 2 runs (217 atoms): 459 to 581 s each on 32 vCPUs (AMD EPYC).", "relaxations in r²SCAN and then in HSE06, in our DFT code (65 atoms): 658 s on 16 vCPUs (AMD EPYC).", "elastic bands in r²SCAN and then in HSE06, with their ends' relaxations, in our DFT code (65 atoms): 1,984 s on 32 vCPUs (AMD EPYC).", "HSE06 single point, in our DFT code (65 atoms): 430 s on 16 vCPUs (AMD EPYC)."]}